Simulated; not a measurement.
{"formula": "HfI3", "space_group": "P6_3/mcm", "property": "band gap", "method": {"name": "HSE06, without phonons or spin–orbit coupling, but for the values that name the coupling", "program": "dft", "known_error": "In our tests HSE06 closed several narrow gaps, of up to 0.3 eV, and an optical one of 0.75 eV. A zero can also be false where the real crystal has a lower symmetry."}, "notes": ["The calculation keeps the crystal's symmetry, so it could miss a gap that needs orbitals or charges to order, or atoms to pair."], "values": {"band_gap_eV": 0.0, "band_gap_with_spin_orbit_eV": 0.0}, "structure": {"cell": {"a": 7.306, "c": 6.419}, "sites": [["Hf", "2b", 0, 0, 0], ["I", "6g", 0.328, 0, 0.25]], "relaxed_in": "r²SCAN+rVV10", "starting_structure": "a calculated one from the Materials Project"}, "ground_state": {"method": "r²SCAN+rVV10", "program": "dft", "energy_above_hull_meV_per_atom": 0, "band_gap_eV": 0.0, "band_gap_with_spin_orbit_eV": 0.0, "magnetic_order": "none"}, "notes_on_the_results": {"notes": ["When HSE06 is made self-consistent with spin–orbit coupling, any gap is still under 0.05 eV."]}, "run_times": {"this_property": ["HSE06 single point with band energies (8 atoms, 80 k-points, bands at 7 k-points): 60 s on 16 vCPUs (AMD EPYC).", "HSE06+SOC single point with band energies (8 atoms, 80 k-points, bands at 2 k-points): 4.2 min on 32 vCPUs (AMD EPYC).", "Together these used 2.5 vCPU-hours."]}}